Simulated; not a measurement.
{"formula": "YRh4GaSn2", "space_group": "R-3m", "property": "electric field gradients and quadrupole couplings", "method": {"name": "r²SCAN", "program": "dft", "known_error": "In our tests on 74 crystals, 83 quadrupole couplings of various elements lay typically 10% from the measured ones, and within 25% four times in five, though small ones can be far off."}, "notes": ["The gradients are for atoms at rest. Vzz is the tensor's principal value of largest size. A coupling is the size of eQVzz/h, for the isotope's tabulated quadrupole moment Q (Stone, IAEA, INDC(NDS)-0833, 2021). A site's number counts its element's sites in the structure's order.", "Spin–orbit coupling is left out, which can move the gradients at and beside Sn. In our tests it moved some heavy elements' by next to nothing, and Bi's in Bi₂Se₃ by over half."], "caution": "Some of these results are doubtful; see the notes after them.", "values": {"sites": {"Y": {"Vzz_1e21_V_per_m2": -4.87, "asymmetry": 0.0}, "Rh1": {"Vzz_1e21_V_per_m2": 1.64, "asymmetry": 0.0}, "Rh2": {"Vzz_1e21_V_per_m2": 4.5, "asymmetry": 0.0}, "Ga": {"Vzz_1e21_V_per_m2": -7.35, "asymmetry": 0.0, "Vzz_axis": "along c (towards a neighbouring Rh)", "isotope": "69Ga", "quadrupole_coupling_size_MHz": 30.4, "highest_NQR_line_MHz": 15.2}, "Sn": {"Vzz_1e21_V_per_m2": 14.5, "asymmetry": 0.0}}}, "structure": {"cell": {"a": 4.496, "c": 23.403}, "sites": [["Y", "3a", 0, 0, 0], ["Rh", "6c", 0, 0, 0.1319], ["Rh", "6c", 0, 0, 0.3968], ["Ga", "3b", 0, 0, 0.5], ["Sn", "6c", 0, 0, 0.2496]], "relaxed_in": "r²SCAN", "starting_structure": "a calculated one from the Alexandria database"}, "ground_state": {"method": "r²SCAN", "program": "dft", "energy_above_hull_meV_per_atom": 67, "magnetic_order": "none"}, "notes_on_the_results": {"notes": ["By Löwdin's projections, Ga's p orbital along the axis of Vzz holds 0.74 electrons, and the two across it 0.73 each on average. These counts move charge from anions to cations, so they compare only between sites with like neighbours, and to about 0.03 electron. In our tests an imbalance of under 0.2 electron followed the gradient poorly.", "At Y, Rh1, Rh2 and Sn, a coarser mesh of k-points may change the gradient by up to a quarter, or by 0.04 × 10²¹ V/m² where it is small."]}, "run_times": {"this_property": ["r²SCAN single point with electric field gradients (8 atoms, 2,916 k-points): 15 s on 16 vCPUs (AMD EPYC).", "r²SCAN single point with electric field gradients (8 atoms, 1,372 k-points): 30 s on 4 vCPUs (AMD EPYC).", "r²SCAN single point (8 atoms, 864 k-points): 29 s on 4 vCPUs (AMD EPYC).", "Together these used 7.9 vCPU-minutes."]}}